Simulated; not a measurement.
{"material": "amorphous Al₇₀Mg₃₀ oxynitride with 9% N", "family": "amorphous high-κ oxides", "design": {"base": "Al", "second": "Mg", "second_percent": 30, "third": null, "third_percent": 0, "fourth": null, "fourth_percent": 0, "nitrogen": 9}, "nominal_atomic_percent": {"Al": 30.54, "Mg": 13.09, "N": 5.07, "O": 51.29}, "method": "One cell of this glass, which learned potentials quenched from the melt and DFT then relaxed. One cell's values scatter about the glass's. Springs kept the hot anions from pairing. So fast a quench leaves more disorder than a real glass has, and the composition may really crystallise or unmix. VASP then calculated the cells in r²SCAN+rVV10 at one k-point, without spin. A cell counts as relaxed if no force is over 0.15 eV/Å. A learned potential proposes how the ions follow a strain or a field, and directions in which it slides are pinned. That can leave one cell's modulus a fifth too high. The moduli are Voigt's averages, an upper bound. Neighbours are counted within 1.32 times the cation's usual distance to its three nearest anions, and their means are over the cations. The mean bond length averages each kind of bond's median. The formation energy is from the elements' crystals and molecules, whose runs had their own cutoff and k-meshes, with no correction. The electrons' responses are plain r²SCAN's. The spectrum is of independent electrons on a finer mesh, with the empty bands raised by HSE06's shift. Tauc's line is fitted where α is 30,000 to 200,000 per cm, and no gap is given where it ends well below the cells' lowest transitions. The index is at 633 nm, from ε∞ in a finite field, with that spectrum's dispersion.", "check_against_measurements": {"summary": "Against measurements on dense films and bulk glasses of oxides and oxynitrides, this method's mean error, and its root-mean-square error in a change, were: density 1% low and 5% (45 cases); Young's modulus 18% low and 21% (29 cases); index 1% high and 3% (34 cases); dielectric constant κ 3% low and 37% (76 cases); Tauc gap 13% low and 23% (31 cases, and 1 with no value). Over amorphous materials of all sorts, they were 1% high and 2% for 50 bond lengths, and 1% high and 13% for 53 coordination numbers. No formation energy or thermal conductivity was compared.", "properties": {"density": {"bar": "met", "least_change_taken_as_resolved": "12%"}, "Young's modulus": {"bar": "missed, with an error in a change of 21% (23% among films), against a bar of 11% and 64% for predicting no change", "least_change_taken_as_resolved": "26%"}, "refractive index": {"bar": "missed, with an error in a change of 4.1% among films, against a bar of 3.5% and 19% for predicting no change", "least_change_taken_as_resolved": "7%"}, "dielectric constant κ": {"bar": "missed, with an error in a change of 37% (45% among films), against a bar of 15% and 90% for predicting no change", "least_change_taken_as_resolved": "57%"}, "Tauc gap": {"bar": "missed, with an error in a change of 23%, against a bar of 9% and 39% for predicting no change", "least_change_taken_as_resolved": "26%"}, "mean bond length": {"bar": "missed, with an error in a change of 2.7% among films, against a bar of 2% and 22% for predicting no change", "least_change_taken_as_resolved": "4%"}, "mean coordination number": {"bar": "missed, with an error in a change of 13% (15% among films), against a bar of 10% and 69% for predicting no change", "least_change_taken_as_resolved": "17%"}}}, "atoms_in_the_cell": {"Al": 31, "Mg": 13, "N": 5, "O": 52}, "density_g_per_cm3": 3.091, "youngs_modulus_gpa": 147.533, "mean_coordination": 4.455, "mean_bond_length_angstrom": 1.873, "formation_energy_ev_per_atom": -2.968, "static_dielectric_constant": 8.864, "refractive_index": 1.716, "tauc_gap_ev": 4.71, "bulk_modulus_gpa": 103.281, "shear_modulus_gpa": 58.456, "electronic_dielectric_constant": 2.886, "hse06_gap_between_levels_at_gamma_ev": 3.711, "failures": [], "structure_from_the_learned_potential": {"cubic_cell_side_angstrom": 10.335, "positions_angstrom": {"Al": [[6.339, 6.484, 10.26], [7.824, 5.014, 3.466], [2.244, 6.935, 1.173], [3.906, 8.749, 9.742], [4.181, 5.502, 6.713], [0.994, 8.316, 5.812], [6.736, 1.396, 2.697], [0.399, 10.261, 7.603], [8.811, 10.268, 1.889], [4.95, 2.235, 7.252], [9.251, 3.508, 6.048], [2.429, 6.253, 3.999], [3.855, 8.803, 3.836], [2.48, 1.701, 8.892], [8.499, 8.83, 9.397], [1.475, 3.88, 0.641], [2.828, 3.749, 3.069], [6.522, 8.982, 0.824], [8.859, 1.355, 9.77], [1.345, 4.441, 8.052], [3.835, 5.461, 9.589], [8.491, 4.156, 0.683], [0.575, 8.537, 2.837], [8.557, 8.616, 6.391], [7.87, 1.042, 7.117], [1.004, 9.807, 0.245], [3.111, 9.921, 6.866], [6.131, 6.916, 5.297], [9.544, 0.698, 4.552], [9.363, 6.112, 7.545], [4.399, 1.3, 4.48]], "Mg": [[2.851, 0.805, 1.775], [5.952, 8.442, 7.788], [5.043, 6.373, 2.848], [1.704, 2.282, 5.697], [5.126, 3.909, 4.553], [5.538, 3.749, 1.268], [9.18, 6.752, 1.172], [7.571, 8.155, 3.311], [0.046, 3.199, 3.095], [10.191, 5.92, 4.349], [7.063, 3.931, 8.477], [1.637, 7.145, 8.561], [5.662, 1.066, 9.869]], "N": [[1.472, 4.817, 3.603], [1.914, 0.979, 7.316], [2.604, 5.296, 0.566], [9.985, 9.675, 5.94], [2.915, 5.461, 7.982]], "O": [[2.261, 8.21, 10.196], [6.812, 8.089, 9.54], [9.453, 9.408, 3.335], [9.922, 0.736, 0.712], [0.602, 3.683, 6.625], [3.247, 7.365, 2.715], [1.496, 9.716, 1.992], [4.42, 0.888, 6.187], [8.589, 1.855, 5.728], [5.528, 6.705, 6.913], [10.306, 6.765, 6.178], [5.406, 8.006, 4.101], [2.21, 2.694, 1.789], [7.363, 4.118, 2.048], [8.706, 6.465, 3.042], [2.868, 9.036, 5.284], [6.362, 5.454, 4.314], [5.845, 1.895, 1.276], [7.697, 7.67, 5.246], [7.549, 0.121, 9.863], [8.528, 1.42, 2.972], [8.145, 2.94, 9.861], [3.784, 5.922, 5.047], [8.031, 5.714, 10.27], [1.517, 3.163, 9.318], [4.964, 3.874, 6.57], [6.298, 7.262, 1.585], [7.0, 9.919, 2.315], [6.615, 2.063, 7.809], [10.268, 9.327, 9.189], [0.269, 5.709, 8.705], [8.622, 8.626, 0.894], [4.435, 4.459, 2.71], [8.389, 4.652, 7.163], [8.644, 7.688, 7.935], [9.078, 4.221, 4.422], [3.318, 2.7, 4.463], [9.364, 1.13, 8.11], [0.6, 7.261, 1.638], [1.676, 8.689, 7.402], [4.942, 9.706, 0.422], [4.207, 2.081, 8.837], [2.356, 0.526, 10.173], [7.288, 9.734, 6.999], [5.917, 2.074, 4.093], [0.571, 1.721, 4.253], [4.233, 9.293, 8.106], [1.14, 7.559, 4.192], [10.13, 4.055, 1.254], [4.574, 7.071, 9.832], [4.01, 0.118, 3.259], [5.569, 4.793, 9.84]]}}, "structure_relaxed_by_dft": {"cubic_cell_side_angstrom": 10.334, "positions_angstrom": {"Al": [[6.335, 6.487, 10.253], [7.828, 5.01, 3.461], [2.243, 6.937, 1.174], [3.905, 8.742, 9.74], [4.186, 5.498, 6.711], [0.986, 8.313, 5.814], [6.731, 1.397, 2.695], [0.403, 10.264, 7.606], [8.808, 10.269, 1.893], [4.952, 2.227, 7.251], [9.244, 3.511, 6.045], [2.43, 6.253, 4.005], [3.856, 8.802, 3.833], [2.479, 1.703, 8.887], [8.495, 8.834, 9.401], [1.479, 3.881, 0.636], [2.833, 3.742, 3.074], [6.516, 8.979, 0.831], [8.853, 1.355, 9.775], [1.342, 4.442, 8.052], [3.833, 5.458, 9.578], [8.494, 4.156, 0.677], [0.581, 8.544, 2.844], [8.561, 8.613, 6.394], [7.874, 1.046, 7.117], [1.006, 9.802, 0.248], [3.112, 9.919, 6.863], [6.136, 6.915, 5.293], [9.54, 0.7, 4.551], [9.353, 6.112, 7.549], [4.4, 1.294, 4.48]], "Mg": [[2.866, 0.803, 1.76], [5.952, 8.443, 7.781], [5.042, 6.369, 2.853], [1.706, 2.292, 5.694], [5.131, 3.903, 4.551], [5.542, 3.752, 1.27], [9.184, 6.753, 1.171], [7.577, 8.156, 3.307], [0.064, 3.209, 3.103], [10.195, 5.919, 4.345], [7.06, 3.924, 8.48], [1.637, 7.145, 8.562], [5.655, 1.06, 9.873]], "N": [[1.473, 4.814, 3.605], [1.921, 0.982, 7.31], [2.599, 5.304, 0.552], [9.985, 9.682, 5.938], [2.91, 5.457, 7.973]], "O": [[2.261, 8.214, 10.198], [6.807, 8.094, 9.537], [9.454, 9.409, 3.334], [9.914, 0.73, 0.716], [0.592, 3.685, 6.624], [3.242, 7.364, 2.719], [1.506, 9.716, 1.992], [4.43, 0.877, 6.186], [8.585, 1.86, 5.729], [5.534, 6.701, 6.911], [10.293, 6.764, 6.177], [5.405, 8.002, 4.097], [2.217, 2.697, 1.785], [7.367, 4.119, 2.042], [8.705, 6.466, 3.039], [2.871, 9.028, 5.284], [6.369, 5.453, 4.31], [5.831, 1.894, 1.277], [7.695, 7.683, 5.24], [7.542, 0.125, 9.874], [8.519, 1.416, 2.978], [8.141, 2.94, 9.858], [3.791, 5.921, 5.042], [8.029, 5.716, 10.265], [1.521, 3.165, 9.313], [4.96, 3.865, 6.566], [6.285, 7.256, 1.583], [6.992, 9.919, 2.319], [6.616, 2.058, 7.81], [10.264, 9.324, 9.193], [0.266, 5.709, 8.703], [8.604, 8.625, 0.901], [4.439, 4.456, 2.714], [8.383, 4.648, 7.166], [8.644, 7.691, 7.942], [9.079, 4.224, 4.421], [3.323, 2.696, 4.463], [9.362, 1.125, 8.117], [0.599, 7.276, 1.635], [1.672, 8.689, 7.4], [4.935, 9.701, 0.425], [4.209, 2.077, 8.836], [2.346, 0.531, 10.166], [7.295, 9.734, 7.007], [5.919, 2.071, 4.094], [0.569, 1.728, 4.261], [4.233, 9.288, 8.104], [1.139, 7.557, 4.195], [10.133, 4.051, 1.25], [4.575, 7.067, 9.816], [4.007, 0.116, 3.257], [5.572, 4.793, 9.838]]}}, "run_times": ["melt and quench on the learned potential PET-MAD-S 1.6 (with VASP's single points, to correct its pressure), 6 runs (96 to 101 atoms): 2,847 to 3,233 s each on 4 vCPUs (Intel Xeon).", "r²SCAN+rVV10 relaxation in VASP, 6 runs (96 to 101 atoms): 191 to 394 s each on 16 vCPUs (AMD EPYC, Intel Xeon).", "r²SCAN response to a field in VASP, 4 runs (96 to 101 atoms): 469 to 969 s each on 16 vCPUs (AMD EPYC).", "r²SCAN+rVV10 force constants in VASP, 4 runs (96 to 101 atoms): 350 to 807 s each on 16 vCPUs (AMD EPYC).", "r²SCAN+rVV10 elastic constants in VASP, 6 runs (96 to 101 atoms): 517 to 933 s each on 16 vCPUs (AMD EPYC, Intel Xeon).", "HSE06 levels in VASP, 4 runs (96 to 101 atoms): 77 to 147 s each on 16 vCPUs (AMD EPYC, Intel Xeon).", "r²SCAN optical spectrum in VASP, 4 runs (96 to 101 atoms): 328 to 590 s each on 16 vCPUs (AMD EPYC, Intel Xeon)."]}